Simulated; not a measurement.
{"formula": "Sn4As6P", "space_group": "Cc", "property": "band gap", "method": {"name": "HSE06, without phonons or spin–orbit coupling, but for the values that name the coupling", "program": "dft", "known_error": "In our tests HSE06 closed several narrow gaps, of up to 0.3 eV, and an optical one of 0.75 eV. A zero can also be false where the real crystal has a lower symmetry."}, "values": {"band_gap_eV": 0.0, "band_gap_with_spin_orbit_eV": 0.0}, "structure": {"cell": {"a": 13.656, "b": 7.16, "c": 12.943, "beta": 114.2}, "sites": [["Sn", "4a", 0, 0.0687, 0], ["Sn", "4a", 0.1257, 0.2564, 0.3317], ["Sn", "4a", 0.3077, 0.4094, 0.6986], ["Sn", "4a", 0.3246, 0.1246, 0.0078], ["As", "4a", 0.1037, 0.4936, 0.6718], ["As", "4a", 0.1352, 0.2894, 0.9529], ["As", "4a", 0.1568, 0.0138, 0.703], ["As", "4a", 0.3208, 0.2567, 0.5111], ["As", "4a", 0.3859, 0.2307, 0.2238], ["As", "4a", 0.4476, 0.2377, 0.8896], ["P", "4a", 0.0678, 0.2405, 0.761]], "relaxed_in": "r²SCAN+rVV10", "starting_structure": "a calculated one from the Alexandria database"}, "ground_state": {"method": "r²SCAN+rVV10", "program": "dft", "energy_above_hull_meV_per_atom": 109, "band_gap_eV": 0.0, "band_gap_with_spin_orbit_eV": 0.0, "magnetic_order": "none"}, "notes_on_the_results": {"notes": ["When HSE06 is made self-consistent with spin–orbit coupling, there is still no gap."]}, "run_times": {"this_property": ["HSE06 single point with band energies (22 atoms, 30 k-points, bands at 11 k-points): 79 s on 32 vCPUs (Intel Xeon).", "r²SCAN+SOC single point with band energies (22 atoms, 64 k-points, with a search for the band edges over many further k-points): 69 s on 16 vCPUs (AMD EPYC).", "HSE06+SOC single point with band energies (22 atoms, 30 k-points, bands at 3 k-points): 23 min on 8 vCPUs (AMD EPYC).", "r²SCAN single point (22 atoms, 25 k-points): 41 s on 4 vCPUs (Intel Xeon).", "r²SCAN single point (22 atoms, 192 k-points): 71 s on 16 vCPUs (Intel Xeon).", "r²SCAN single point with band energies (22 atoms, 81 k-points, bands at 149 k-points): 75 s on 16 vCPUs (Intel Xeon).", "Together these used 4.8 vCPU-hours."]}}